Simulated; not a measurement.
{"formula": "RbPb(CO3)2", "space_group": "C2/c", "property": "band gap", "method": {"name": "HSE06, without phonons or spin–orbit coupling, but for the values that name the coupling", "program": "dft", "known_error": "In our tests HSE06 closed several narrow gaps, of up to 0.3 eV, and an optical one of 0.75 eV. A zero can also be false where the real crystal has a lower symmetry."}, "notes": ["The calculation keeps the crystal's symmetry, so it could miss a gap that needs orbitals or charges to order, or atoms to pair."], "values": {"band_gap_eV": 0.0, "band_gap_with_spin_orbit_eV": 0.0}, "structure": {"cell": {"a": 9.297, "b": 9.804, "c": 7.328, "beta": 115.02}, "sites": [["Rb", "4e", 0, 0.1012, 0.25], ["Pb", "4e", 0, 0.6451, 0.25], ["C", "8f", 0.2281, 0.3925, 0.2471], ["O", "8f", 0.1029, 0.3422, 0.1116], ["O", "8f", 0.1346, 0.1651, 0.6848], ["O", "8f", 0.2283, 0.4925, 0.8348]], "relaxed_in": "r²SCAN", "starting_structure": "a calculated one from the Alexandria database"}, "ground_state": {"method": "r²SCAN", "program": "dft", "energy_above_hull_meV_per_atom": 47, "band_gap_eV": 0.0, "band_gap_with_spin_orbit_eV": 0.0, "magnetic_order": "none"}, "notes_on_the_results": {"notes": ["When HSE06 is made self-consistent with spin–orbit coupling, there is still no gap."]}, "run_times": {"this_property": ["HSE06 single point with band energies (20 atoms, 48 k-points, bands at 6 k-points): 60 s on 16 vCPUs (Intel Xeon).", "r²SCAN+SOC single point with band energies (20 atoms, 100 k-points, with a search for the band edges over many further k-points): 40 s on 16 vCPUs (Intel Xeon).", "HSE06+SOC single point with band energies (20 atoms, 48 k-points, bands at 2 k-points): 3.5 min on 32 vCPUs (Intel Xeon).", "Together these used 2.3 vCPU-hours."]}}